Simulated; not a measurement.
{"formula": "MgSc8S4", "space_group": "I4/m", "property": "orbital make-up of the electronic states", "method": {"name": "r²SCAN, with Löwdin's projections of the states", "program": "our DFT code", "known_error": "In our tests on 61 crystals, our DFT code and VASP agreed within 0.05 eV on a centre and 1 point on a share nine times in ten, but another choice of orbitals often changes a share by 10 to 60% of itself, and typically moves a centre by 0.1 eV, or by 0.3 for an early metal's d and 0.7 for a metal's p."}, "notes": ["Our DFT code projects the states on free atoms' orbitals, made orthogonal by Löwdin's method, and our own script averages over energy, so counts and shares are approximate.", "A shell's centre is the mean energy of the middle 80% of its filled states, over all its element's atoms, and its marks are the means around their 10% and 90% points. Its count includes its share of the bonds, so a formally empty shell has one too.", "Energies are from the Fermi level, and states are counted down to −17 eV. A shell may have gaps between its marks, so its centre is a mean and needn't be a level. Weight in a distant band can pull a mark far out, and the centre too.", "Densities of states are of both spins, and are converged to about 5%, except beside narrow peaks and in dips. Those at the Fermi level are averaged over about 0.1 eV, so beside a steep edge they take in its tail.", "The rest of the states lies in shells that aren't named, such as most elements' outer s, or in no orbital, as between the atoms. Most metals' empty p shells aren't projected on, so their neighbours' counts and shares take in part of that weight.", "The d shell of Sc is wide enough to take in part of the neighbours' states, so its weight in the filled states and at the Fermi level can be too high."], "structure": {"cell": {"a": 12.273, "c": 3.626}, "sites": [["Mg", "2a", 0, 0, 0], ["Sc", "8h", 0.0445, 0.3442, 0], ["Sc", "8h", 0.3297, 0.3667, 0], ["S", "8h", 0.1558, 0.6857, 0]], "relaxed_in": "r²SCAN", "starting_structure": "a calculated one from the Alexandria database"}, "values": {"filled_shells": {"Sc 3d": {"electrons_per_atom": 2.0, "centre_eV": -1.78, "lower_mark_eV": -7.0, "upper_mark_eV": -0.2}, "S 3p": {"electrons_per_atom": 4.7, "centre_eV": -5.34, "lower_mark_eV": -6.5, "upper_mark_eV": -4.2}}, "states_at_the_fermi_level_per_eV_per_atom": 0.63, "mean_states_per_eV_per_atom_in_ranges_from_the_fermi_level": {"−1.5 to 0 eV": 0.76, "−0.3 to 0 eV": 0.83, "0 to 0.3 eV": 0.46, "0 to 1.5 eV": 0.75}, "shares_at_the_fermi_level_percent": {"Sc 3d": 84, "S 3p": 2, "the rest": 14}, "states_at_the_fermi_level_per_eV_per_atom_of_its_element": {"Sc 3d": 0.85, "S 3p": 0.048}}, "ground_state": {"method": "r²SCAN", "program": "our DFT code", "energy_above_hull_meV_per_atom": 59, "magnetic_order": "none"}, "notes_on_the_results": {"notes": ["Within 1.5 eV of the Fermi level the density of states, per eV and atom and averaged over about 0.1 eV, is highest (1.25) at +1.45 eV. Within 1.5 eV of the Fermi level it is lowest (0.22) at the lower end of that range."]}, "run_times": {"this_property": ["Our DFT code, r²SCAN single point with density of states (13 atoms, 10×10×10 k-mesh, 19×19×19 k-mesh for the density of states): 94 s on 16 vCPUs (AMD EPYC)."]}}